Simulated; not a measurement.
{"conductor": "MoSi2 (C11b)", "grain_boundary": "asymmetric 60° boundary (-9 3 4)/(-5 -1 20)", "guest": "Cl", "series": ["3.32 guests per nm² at the asymmetric 60° boundary (-9 3 4)/(-5 -1 20) of MoSi2 (C11b)"], "method_of_the_energies": "Plane-wave PAW DFT in our DFT code, at 0 K, without vibrations or spin–orbit coupling. The periodic cell has 293 atoms, and two boundaries about 17 Å apart, which an inversion makes alike. r²SCAN relaxed its atoms (to 0.015 eV/Å, on a coarser mesh, and without the program's test for saddles) and its third vector. The energies are single points on a mesh of 16 k-points in the whole zone, in a single layer along the normal, with a Gaussian smearing of 0.15 eV extrapolated to none, and with the search for lower electronic states on. Those in PBEsol and RPBE are on r²SCAN's structures, scaled evenly to each method's own bulk volume. The plane waves fade out smoothly around 540 eV in r²SCAN, 510 eV in PBEsol and 510 eV in RPBE. The segregation energy is the mean cost of moving a guest to the boundary from the perfect crystal, so a negative one favours the boundary. In the perfect crystal the guest is taken as an added atom, and has the lowest of 2 forms that r²SCAN relaxed, in holes that a learned potential proposed. That cell is fixed, and has 288 sites and 36 k-points. Any of the host's formula units that are gained or lost count at the bulk's energy. The clean boundary has the same cutoffs and k-points.", "method_of_the_resistance": "Landauer transmission at zero bias between two semi-infinite perfect crystals, from plane-wave PAW DFT in our DFT code, in r²SCAN, PBEsol and LAK (the meta-GGA of Lebeda, Aschebrock and Kümmel), all on one structure. The junction's potential comes from a slab of 508 atoms, with about 20 Å or more of each crystal, k-points that span 38 Å or more, a Gaussian smearing of 0.1 eV and no search for lower electronic states. Each crystal's potential comes from a bulk run of its own. The plane waves fade out smoothly around 540 eV in r²SCAN, 510 eV in PBEsol and 570 eV in LAK. The conductance per area, G, is averaged over the electrons' energies at 300 K, with the atoms at rest, and is summed over 114 inequivalent k-points in r²SCAN, on a fixed mesh of 16×14. With G₁ and G₂ the perfect crystals' ballistic conductances, the specific resistance is 1/G − (1/G₁ + 1/G₂)/2, a formula that takes the arriving electrons' directions to be randomised. 1 fΩ m² is 10⁻¹⁵ Ω m². The junction is one boundary of the periodic cell, cut midway to the next on each side, and not relaxed again. The program's second, refined self-consistent run was left out.", "structure_found_by": "The clean boundary is the lowest that r²SCAN relaxed after a search on learned potentials. Each of its repeats was given 4 guests. 4 independent searches, and one more from their best, made 6,289 trials on the learned PET-MAD-XS, many with annealing, that varied the guests' places and the host's atoms. The learned PET-MAD ranked the best, and another learned potential annealed the lowest again. r²SCAN relaxed 23 candidates, and this is the lowest that ended soundly, as the relaxation's mesh ranked them. No larger repeat was tried, and the search kept the boundary to a layer about 10 Å thick. The host could rebuild, so the added resistance includes any change of the host's own form, and the segregation energy any gain that the clean boundary's search had missed.", "tests": "For three lone O and C atoms at such boundaries in Ru and Cu, finer meshes at the boundary changed the segregation energy by at most 0.025 eV (2.5%). A finer sum over k-points, with 15 Å of each crystal in place of 11, changed the added resistance by at most 3% of itself. Thicker grains weren't tested with a guest. Without one, grains about 1.7 times as thick changed the resistance by 7% in MoSi2, by 4% in Cu and by under 2% in seven other conductors. On 15 ordered grain boundaries in 11 conductors, 25 Å of each crystal in the slab changed the resistance by at most 0.5%. As a second code, SIESTA with TBtrans repeated 21 of our smaller general boundaries and faults in PBEsol, on the same structures and by the same formula. Of those, 9 had guests, and all were drawn at random. Our DFT code's whole resistance differed from SIESTA's by a median 0.9%, and by at most 19%.", "lab_check": "We found no usable measurement of what a known amount of an impurity adds to a boundary's resistance. On elemental metals' clean boundaries this method missed its lab check, as in earlier studies, since real polycrystals resisted up to several times as much. These energies haven't been compared with measurements.", "geometry": {"chosen": "At random, from the boundaries with unlike planes on the two sides that fit a small periodic cell, are turned by over 15° and lie over 10° from a symmetric one. It stands for a general boundary, but isn't a draw from a real film's.", "lower grain": {"plane": "(-9 3 4)", "along_x": "[-1 -3 0]"}, "upper grain": {"plane": "(-5 -1 20)", "along_x": "[-3 -5 -1]"}, "disorientation_deg": 60, "that_smallest_equivalent_rotation's_axis_from_the_boundary's_normal_deg": 64, "largest_strain_of_either_grain_in_the_plane_percent": 0.14, "r²SCAN_lattice_constants_A": [3.202, 3.202, 7.818]}, "doubts": ["Some of these results are doubtful; see the notes after them."], "guests_per_nm2": 3.32, "resistance": {"r²SCAN": {"specific_resistance_fOhm_m2": 31.1, "conductance_per_fOhm_m2": 0.02569, "perfect_crystal's_ballistic_conductance_per_fOhm_m2": {"lower grain": 0.117, "upper grain": 0.138}, "percent_of_channels_reflected": {"lower grain": 78.1, "upper grain": 81.4}, "percent_that_must_reflect_for_want_of_a_channel_at_the_same_wavevector_of_this_cell": {"lower grain": 25.0, "upper grain": 36.0}, "change_in_the_resistance_on_every_other_k_point_percent": 2.8}, "PBEsol": {"specific_resistance_fOhm_m2": 28.5, "conductance_per_fOhm_m2": 0.02811, "perfect_crystal's_ballistic_conductance_per_fOhm_m2": {"lower grain": 0.129, "upper grain": 0.157}, "percent_of_channels_reflected": {"lower grain": 78.2, "upper grain": 82.1}, "percent_that_must_reflect_for_want_of_a_channel_at_the_same_wavevector_of_this_cell": {"lower grain": 18.0, "upper grain": 32.0}, "change_in_the_resistance_on_every_other_k_point_percent": -3.6}, "LAK": {"specific_resistance_fOhm_m2": 36.5, "conductance_per_fOhm_m2": 0.02206, "perfect_crystal's_ballistic_conductance_per_fOhm_m2": {"lower grain": 0.105, "upper grain": 0.121}, "percent_of_channels_reflected": {"lower grain": 79.1, "upper grain": 81.7}, "percent_that_must_reflect_for_want_of_a_channel_at_the_same_wavevector_of_this_cell": {"lower grain": 34.0, "upper grain": 42.0}, "change_in_the_resistance_on_every_other_k_point_percent": 13.8}}, "its_range_across_methods_as_percent_of_their_mean": 24.8, "resistivity_that_one_such_boundary_across_a_line_every_10_nm_would_add_uOhm_cm": {"r²SCAN": 311, "PBEsol": 285, "LAK": 365}, "the_clean_boundary": {"r²SCAN_energy_J_m2": 1.73, "specific_resistance_fOhm_m2": {"r²SCAN": 21.0, "PBEsol": 18.4, "LAK": 26.2}}, "added_resistance": {"fOhm_m2": {"r²SCAN": 10.0, "PBEsol": 10.1, "LAK": 10.3}, "as_percent_of_the_clean": {"r²SCAN": 47.7, "PBEsol": 54.6, "LAK": 39.3}, "agreement": "Every method has the resistance rise.", "fOhm_m2_on_every_other_k_point": {"r²SCAN": 10.7, "PBEsol": 9.8, "LAK": 12.1}}, "the_boundary": {"about": "In r²SCAN, against the perfect crystal with as many atoms. An atom is disturbed if its dozen or so nearest neighbours lie, as a root mean square, over 0.26 Å from their places on either side, where one of the wrong element counts as missing. Those counts, the distances and the holes are of the host's atoms alone. A guest's neighbours reach to 1.25 times its shortest bond to another element, allowing for the atoms' sizes.", "guests": [{"height_over_the_boundary's_plane_A": 0.8, "neighbours_A": [["Mo", 2.59], ["Si", 2.71], ["Mo", 2.72]], "Voronoi_volume_A3": 17.9, "Bader_charge_e": -0.63}, {"height_over_the_boundary's_plane_A": 1.4, "neighbours_A": [["Mo", 2.41], ["Mo", 2.46], ["Mo", 2.49]], "Voronoi_volume_A3": 20.1, "Bader_charge_e": -0.62}, {"height_over_the_boundary's_plane_A": -0.2, "neighbours_A": [["Si", 2.41], ["Mo", 2.56], ["Mo", 2.67], ["Mo", 2.92], ["Si", 2.92], ["Si", 2.97], ["Si", 3.09], ["Si", 3.11], ["Mo", 3.17]], "Voronoi_volume_A3": 18.4, "Bader_charge_e": -0.69}, {"height_over_the_boundary's_plane_A": -0.4, "neighbours_A": [["Mo", 2.43], ["Mo", 2.44], ["Mo", 2.49]], "Voronoi_volume_A3": 20.0, "Bader_charge_e": -0.62}], "the_guest_in_the_bulk": {"sort": "an added atom", "neighbours_A": [["Mo", 2.18], ["Mo", 2.18], ["Si", 2.21], ["Si", 2.21]], "Voronoi_volume_A3": 11.4, "Bader_charge_e": -1.18}, "host's_atoms_gained_by_each_repeat": -6, "with_the_guests": {"repeat's_area_A2": 120.6, "excess_volume_A3_per_A2": 1.07, "disturbed_atoms_per_nm2": 43.9, "thickness_of_their_layer_A": 9.5, "change_in_pairs_within_2.92_A_per_nm2": {"Si–Si": -10.8, "Si–Mo": -19.9, "Mo–Mo": 0.0}, "shortest_distances_A": {"Si–Si": {"here": 2.43, "in_the_bulk": 2.58}, "Si–Mo": {"here": 2.49, "in_the_bulk": 2.6}, "Mo–Mo": {"here": 3.11, "in_the_bulk": 3.2}}, "roomiest_hole's_distance_to_its_atoms_A": {"here": 2.97, "in_the_bulk": 1.73}}, "clean": {"repeat's_area_A2": 120.6, "excess_volume_A3_per_A2": 0.3, "disturbed_atoms_per_nm2": 37.3, "thickness_of_their_layer_A": 6.8, "change_in_pairs_within_2.92_A_per_nm2": {"Si–Si": -2.5, "Si–Mo": -14.9, "Mo–Mo": 0.8}, "shortest_distances_A": {"Si–Si": {"here": 2.27, "in_the_bulk": 2.58}, "Si–Mo": {"here": 2.43, "in_the_bulk": 2.6}, "Mo–Mo": {"here": 2.59, "in_the_bulk": 3.2}}, "roomiest_hole's_distance_to_its_atoms_A": {"here": 2.07, "in_the_bulk": 1.73}}}, "structure": {"repeat_in_the_plane_A": [[10.1225, 0.0, 0.0], [1.0175, 11.9165, 0.0]], "lower_crystal": {"fills_the_heights_below_A": 0.0, "vectors_A": [[10.1225, 0.0, 0.0], [1.0175, 11.9165, 0.0], [2.0227, -4.0297, 0.3325]], "atoms_A": [["Mo", 2.027, 6.045, -0.499], ["Si", 2.028, 8.631, -0.053], ["Si", 2.029, 11.172, 0.385]]}, "atoms_between_A": [["Si", 9.109, 3.282, 0.059], ["Mo", 7.09, 9.901, 0.169], ["Si", 4.052, 4.6, 0.279], ["Si", 2.031, 11.176, 0.381], ["Mo", 9.111, 5.873, 0.502], ["Si", 6.071, 0.57, 0.618], ["Si", 4.054, 7.142, 0.712], ["Mo", 1.015, 1.843, 0.832], ["Si", 9.112, 8.463, 0.946], ["Si", 6.073, 3.106, 1.06], ["Mo", 4.058, 9.732, 1.159], ["Si", 1.017, 4.428, 1.268], ["Si", 9.114, 11.004, 1.383], ["Mo", 6.08, 5.696, 1.504], ["Si", 3.037, 0.404, 1.619], ["Si", 1.02, 6.972, 1.7], ["Mo", 8.09, 1.672, 1.827], ["Si", 6.074, 8.29, 1.947], ["Si", 3.035, 2.939, 2.052], ["Mo", 1.015, 9.558, 2.143], ["Si", 8.101, 4.245, 2.274], ["Si", 6.075, 10.83, 2.391], ["Mo", 3.037, 5.526, 2.487], ["Si", 10.106, 0.236, 2.629], ["Si", 8.102, 6.803, 2.708], ["Mo", 5.059, 1.496, 2.836], ["Si", 3.05, 8.116, 2.918], ["Si", 10.124, 2.772, 3.043], ["Mo", 8.101, 9.38, 3.172], ["Si", 5.057, 4.072, 3.277], ["Si", 3.047, 10.668, 3.362], ["Mo", 10.133, 5.351, 3.482], ["Si", 7.077, 0.058, 3.614], ["Si", 5.05, 6.629, 3.704], ["Mo", 2.014, 1.336, 3.824], ["Si", 10.126, 7.941, 3.916], ["Si", 7.105, 2.597, 4.1], ["Mo", 5.063, 9.207, 4.15], ["Si", 2.012, 3.899, 4.275], ["Si", 10.132, 10.488, 4.352], ["Mo", 7.076, 5.17, 4.475], ["Si", 5.044, 11.799, 4.641], ["Si", 2.029, 6.462, 4.678], ["Mo", 9.121, 1.151, 4.788], ["Si", 7.068, 7.753, 4.94], ["Si", 4.022, 2.429, 5.05], ["Mo", 2.039, 9.055, 5.093], ["Si", 9.108, 3.781, 5.27], ["Si", 7.066, 10.338, 5.408], ["Mo", 4.027, 5.014, 5.479], ["Si", 2.014, 11.647, 5.583], ["Si", 9.095, 6.283, 5.626], ["Mo", 6.048, 0.991, 5.808], ["Si", 4.062, 7.576, 5.941], ["Mo", 9.137, 8.869, 6.089], ["Si", 0.937, 2.248, 6.126], ["Si", 6.049, 3.546, 6.269], ["Si", 4.048, 10.139, 6.381], ["Si", 9.12, 11.48, 6.465], ["Mo", 0.973, 4.861, 6.487], ["Si", 6.149, 6.097, 6.667], ["Mo", 2.995, 0.8, 6.781], ["Si", 1.048, 7.474, 6.807], ["Mo", 6.028, 8.706, 7.099], ["Si", 1.046, 9.97, 7.216], ["Si", 2.978, 3.426, 7.249], ["Si", 6.07, 11.262, 7.633], ["Si", 3.025, 5.938, 7.659], ["Si", 7.57, 1.621, 7.773], ["Mo", 9.991, 0.628, 7.853], ["Si", 4.892, 1.931, 8.052], ["Mo", 3.022, 8.524, 8.084], ["Si", 10.025, 3.16, 8.292], ["Cl", 8.111, 8.667, 8.352], ["Si", 7.446, 3.946, 8.462], ["Mo", 4.926, 4.455, 8.495], ["Si", 3.009, 11.129, 8.497], ["Cl", 10.169, 6.112, 8.519], ["Mo", 7.299, 6.435, 8.912], ["Si", 4.863, 7.008, 9.02], ["Si", 5.02, 9.677, 9.385], ["Cl", 9.945, 10.925, 9.576], ["Si", 7.231, 11.568, 9.751], ["Si", 1.396, 1.276, 9.824], ["Mo", 3.768, 0.36, 9.863], ["Si", 8.851, 1.667, 10.109], ["Mo", 6.343, 2.224, 10.136], ["Cl", 1.627, 8.366, 10.145], ["Si", 3.79, 2.905, 10.245], ["Si", 1.192, 3.628, 10.442], ["Mo", 8.81, 4.152, 10.61], ["Si", 6.312, 4.844, 10.64], ["Si", 3.717, 5.431, 10.67], ["Mo", 1.2, 6.073, 10.926], ["Si", 8.81, 6.723, 11.026], ["Si", 6.313, 7.461, 11.029], ["Mo", 3.78, 8.007, 11.168], ["Si", 8.77, 9.239, 11.53], ["Mo", 6.271, 10.006, 11.54], ["Si", 3.701, 10.609, 11.573], ["Si", 1.306, 11.198, 11.86], ["Mo", 7.828, -0.014, 11.861], ["Si", 5.304, 0.633, 11.945], ["Si", 2.764, 1.245, 12.083], ["Mo", 0.249, 1.886, 12.166], ["Si", 7.824, 2.553, 12.291], ["Si", 5.272, 3.196, 12.397], ["Mo", 2.756, 3.836, 12.502], ["Si", 10.341, 4.507, 12.649], ["Si", 7.796, 5.141, 12.767], ["Mo", 5.249, 5.769, 12.836], ["Si", 2.722, 6.427, 12.939], ["Si", 10.368, 7.128, 13.042], ["Mo", 7.765, 7.677, 13.239], ["Si", 5.234, 8.348, 13.267], ["Si", 2.67, 8.984, 13.359], ["Mo", 10.31, 9.652, 13.56], ["Si", 7.8, 10.265, 13.625], ["Si", 5.246, 10.916, 13.723], ["Mo", 2.769, 11.58, 13.907], ["Si", 9.33, 0.288, 13.947], ["Si", 6.799, 0.921, 14.063], ["Mo", 4.276, 1.582, 14.182], ["Si", 1.75, 2.211, 14.292], ["Si", 9.325, 2.857, 14.418], ["Mo", 6.79, 3.498, 14.51], ["Si", 4.269, 4.145, 14.61], ["Si", 1.726, 4.802, 14.747], ["Mo", 9.319, 5.427, 14.863], ["Si", 6.774, 6.061, 14.954], ["Si", 4.237, 6.725, 15.073], ["Mo", 1.724, 7.358, 15.206], ["Si", 9.313, 7.993, 15.293], ["Si", 6.767, 8.648, 15.417], ["Mo", 4.247, 9.286, 15.51], ["Si", 1.728, 9.927, 15.623], ["Si", 9.322, 10.577, 15.75], ["Mo", 6.79, 11.22, 15.839], ["Si", 4.277, 11.86, 15.955], ["Si", 0.718, 0.593, 16.095], ["Mo", 8.312, 1.235, 16.174], ["Si", 5.787, 1.866, 16.277], ["Si", 3.247, 2.522, 16.416], ["Mo", 0.724, 3.171, 16.507], ["Si", 8.312, 3.804, 16.609], ["Si", 5.764, 4.443, 16.748], ["Mo", 3.242, 5.091, 16.848]], "upper_crystal": {"fills_the_heights_above_A": 16.896, "vectors_A": [[10.1225, 0.0, 0.0], [1.0175, 11.9165, 0.0], [2.5322, 1.9283, 0.3319]], "atoms_A": [["Mo", 3.242, 5.091, 16.848], ["Si", 2.229, 6.035, 19.073], ["Si", 1.233, 6.963, 21.26]]}}, "notes_on_the_results": {"doubts": ["The host has changed its form, which the added resistance includes. With the guests taken out again, r²SCAN relaxes it to 9.14 eV a repeat above the clean form, where it has 24.5 fΩ m² against the clean form's 21.0.", "The segregation energy counts from the guest as an added atom in the bulk. ", "This crystal has few states at its Fermi level, so a defect's energy settles slowly with the cell. Neither the bulk's cell nor the boundary's is shown to be large enough for the segregation energy.", "Fewer than two of the independent searches ended on a form that r²SCAN puts within 0.03 J/m² of this one, so a lower one may well exist.", "This conductor has so few channels that over a quarter find none across the boundary at the same wavevector of this repeat. A boundary with no short repeat may resist quite differently.", "In r²SCAN, PBEsol and LAK: a crystal has few channels. ", "In LAK: the sum over k-points may be over 5% off."]}, "run_times": ["search for the boundary's low forms, on the learned potentials PET-MAD-XS and PET-MAD, 5 runs: 6,753 to 6,801 s each on 32 vCPUs (AMD EPYC, Intel Xeon).", "anneals by molecular dynamics, and relaxations with a learned potential, and not DFT, 3 runs (293 to 311 atoms): 715 to 856 s each on one shared H100.", "r²SCAN relaxation of a form of the boundary, in our DFT code, 23 runs (293 to 311 atoms): 261 to 1,205 s each on 16 vCPUs (AMD EPYC, AMD EPYC 9755, AMD EPYC 9R45, Intel Xeon, Intel Xeon 6975P-C, Intel Xeon Platinum 8488C).", "r²SCAN single points of the grains' perfect crystals, in our DFT code, 2 runs (3 atoms): 8 to 13 s each on one H200.", "r²SCAN relaxation of the clean boundary, in our DFT code (297 atoms): 10 s on one H200.", "relaxations of the guest in the perfect crystal's holes, on the learned potential PET-MAD (289 atoms): 177 s on 32 vCPUs (Intel Xeon).", "r²SCAN relaxation of the guest in the perfect crystal, in our DFT code, 2 runs (289 atoms): 22 to 23 s each on one H100.", "r²SCAN single point of the perfect supercell, in our DFT code, 2 runs (288 atoms): 10 to 56 s each on one H100.", "r²SCAN single point of the guest in the perfect crystal, in our DFT code (289 atoms): 87 s on one H100.", "PBEsol relaxation of the bulk, in our DFT code (3 atoms): 36 s on 16 vCPUs (AMD EPYC).", "PBEsol single point of the guest in the perfect crystal, in our DFT code (289 atoms): 49 s on one H100.", "PBEsol single point of the perfect supercell, in our DFT code (288 atoms): 30 s on one H100.", "RPBE relaxation of the bulk, in our DFT code (3 atoms): 35 s on 16 vCPUs (AMD EPYC).", "RPBE single point of the guest in the perfect crystal, in our DFT code (289 atoms): 58 s on one H100.", "RPBE single point of the perfect supercell, in our DFT code (288 atoms): 33 s on one H100.", "r²SCAN single point of the bicrystal with its guests, in our DFT code (293 atoms): 136 s on one H100.", "PBEsol single point of the bicrystal with its guests, in our DFT code (293 atoms): 63 s on one H100.", "PBEsol single points of the grains' perfect crystals, in our DFT code (3 atoms): 12 s on one H200.", "RPBE single point of the bicrystal with its guests, in our DFT code (293 atoms): 74 s on one H100.", "RPBE single points of the grains' perfect crystals, in our DFT code (3 atoms): 14 s on one H200.", "r²SCAN single point of the bicrystal, in our DFT code (297 atoms): 120 s on one H200.", "PBEsol single point of the bicrystal, in our DFT code (297 atoms): 55 s on one H200.", "RPBE single point of the bicrystal, in our DFT code (297 atoms): 58 s on one H200.", "r²SCAN transmission in our DFT code, 2 runs (504 to 508 atoms): 1,480 to 1,486 s each on one H100.", "PBEsol transmission in our DFT code (508 atoms): 545 s on one H100.", "LAK transmission in our DFT code (508 atoms): 1,618 s on one H100.", "r²SCAN transmission in our DFT code (510 atoms): 483 s on one H200.", "PBEsol transmission in our DFT code (510 atoms): 429 s on one H200.", "LAK transmission in our DFT code (510 atoms): 513 s on one H200.", "r²SCAN relaxation of the boundary with its guests taken out again, in our DFT code (285 atoms): 604 s on 16 vCPUs (Intel Xeon 6975P-C)."]}